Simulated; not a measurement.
{"formula": "Mn3O4", "space_group": "I4_1/amd", "property": "the phonon spectrum, its stability, and the vibrational entropy and zero-point energy", "method": {"name": "harmonic phonons, starting from the crystal as relaxed in r²SCAN+U (U = 1.7 eV on Mn)", "program": "dft", "settings": {"functional": "r2SCAN+U"}, "run_in": "r²SCAN+U", "as_run": ["Harmonic phonons with r²SCAN+U, by frozen waves at 5 distinct wavevectors, interpolated by phonopy from a superlattice that is at least 11 Å across. With its moments it has less symmetry than is printed, which can split modes. The LO–TO splitting is from Born charges and ε∞ found by perturbation theory with PBEsol+U, on the crystal as relaxed in that."], "by_quantity": ["standard entropy: r²SCAN+U, harmonic, at 298 K", "heat capacity: r²SCAN+U, harmonic, at constant volume, at 298 K", "highest phonon at Γ without LO–TO splitting: r²SCAN+U, harmonic"], "in_general": "Force constants come from frozen waves, after relaxing the crystal again if the functional is another, and the LO–TO splitting from Born charges. Anharmonicity is left out, so a structure that heat keeps stable can have imaginary modes. Soft modes depend strongly on the cell, and therefore on the functional. Nine in ten simple crystals' entropies lie within 6% of measured ones (76 tests; CRC Handbook; Robie and Hemingway, 1995). The DFT code gives the forces and Born charges. Our own scripts find the force constants and frequencies at the calculated wavevectors. phonopy interpolates between them, and the scripts sum over its modes."}, "values": {"has_no_imaginary_phonon_by_r²SCAN+U": true, "lowest_optical_phonon_at_Γ_(negative_if_imaginary)_by_r²SCAN+U_in_cm⁻¹": 123, "highest_phonon_at_Γ_without_the_LO_shift_by_r²SCAN+U_in_cm⁻¹": 642, "lowest_phonon_among_the_waves_that_double_the_cell_(negative_if_imaginary)_by_r²SCAN+U_in_cm⁻¹": 80, "most_imaginary_phonon_(negative_or_0_if_there_is_none)_by_r²SCAN+U_in_cm⁻¹": 0, "top_of_the_phonon_spectrum_by_r²SCAN+U_in_cm⁻¹": 676, "mean_phonon_frequency_by_r²SCAN+U_in_cm⁻¹": 355, "ratio_of_the_lowest_phonon_gap's_upper_edge_to_its_lower_(1_if_there_is_no_gap)_by_r²SCAN+U": 1, "zero-point_energy_by_r²SCAN+U_in_meV_per_atom": 66.0, "vibrational_entropy_at_298_K_by_r²SCAN+U_in_J/(K·mol_of_atoms)": 18.3, "harmonic_heat_capacity_at_298_K_by_r²SCAN+U_in_J/(K·mol_of_atoms)": 19.2}, "structure": {"origin_choice": 2, "cell": {"a": 5.78, "c": 9.48}, "sites": [["Mn", "4a", 0, 0.75, 0.125], ["Mn", "8d", 0, 0, 0.5], ["O", "16h", 0, 0.0277, 0.258]], "relaxed_in": "r²SCAN+U (U = 1.7 eV on Mn)", "starting_structure": "a measured one from the Crystallography Open Database"}, "notes_on_the_results": {"notes": ["Harmonic phonons with r²SCAN+U, by frozen waves at 5 distinct wavevectors, interpolated by phonopy from a superlattice that is at least 11 Å across. With its moments it has less symmetry than is printed, which can split modes. The LO–TO splitting is from Born charges and ε∞ found by perturbation theory with PBEsol+U, on the crystal as relaxed in that.", "Stability: no mode is imaginary at the wavevectors that were calculated, and the interpolation finds none between them, though it can miss a weak instability to a uniform strain.", "At Γ the optical modes are at 123, 124, 158, 168, 169, 171, 178, 188, 198, 220, 235, 246, 275, 280, 286, 297, 314, 360, 365, 369, 372, 380, 381, 390, 460, 463, 474, 478, 485, 485, 514, 558, 560, 587, 597, 598, 609, 630 and 642 cm⁻¹. That is without the field of a longitudinal wave, with which the highest is 675 cm⁻¹. No mode elsewhere is higher.", "On the zone's boundary, where a wave doubles the cell, the lowest mode at each point is 80 cm⁻¹ at q = (1/2, 0, 1/2), 92 cm⁻¹ at q = (0, 0, 1) and 110 cm⁻¹ at q = (1/2, 1/2, 0). The softest has 71% of its kinetic energy on Mn and 29% on O, and moves the atoms mostly perpendicular to c. Mn moves furthest. Here q is in the reciprocal axes of the conventional cell.", "The spectrum has no gap wider than 6 cm⁻¹.", "The mean frequency is 355 cm⁻¹. By element it is 250 for Mn and 434 for O. At 298 K the root-mean-square displacement along one axis, averaged over all directions, is 0.074 Å for Mn and 0.080 Å for O.", "The zero-point energy is 66.0 meV per atom, and the vibrational free energy, with it, is 42 meV per atom at 298 K, −41 at 600 K and −207 at 1000 K. At 298 K the entropy is 18.3 and the heat capacity at constant volume 19.2 J/(K·mol of atoms), which is 77% of 3R. These leave out anharmonicity, thermal expansion and the spins' part.", "Dispersion: every mode's frequency in cm⁻¹ along three lines from Γ, in the reciprocal axes of the conventional cell, up to the wave that doubles the primitive cell. A point with * is interpolated. At ζ = 0 the modes have the field of a long wave along that line. The moments make some equivalent directions unlike. Each line is only one of those, and its indices don't say how it lies beside the spins' layers.", "Along (ζ, 0, 0), ζ = 0: 0 (×3), 123, 124, 159, 168, 171, 171, 178, 188, 198, 220, 238, 251, 275, 280, 286, 297, 314, 360, 365, 370, 375, 380, 381, 390, 460, 463, 474, 478, 485, 514, 554, 558, 560, 587, 598, 609, 630, 642, 675; ζ = 1/2*: 76, 97, 116, 121, 128, 145, 172, 179, 187, 196, 201, 204, 218, 227, 268, 272, 272, 292, 330, 330, 342, 344, 347, 373, 376, 404, 426, 432, 437, 482, 498, 506, 543, 544, 551, 570, 573, 590, 599, 620, 631, 671; ζ = 1: 92 (×2), 101 (×2), 166 (×2), 173 (×2), 182 (×2), 188 (×2), 236 (×2), 251 (×2), 294 (×2), 334 (×2), 366 (×2), 369 (×2), 370 (×2), 464 (×2), 473 (×2), 491 (×2), 494 (×2), 551 (×2), 599 (×2), 616 (×2), 631 (×2).", "Along (ζ, ζ, 0), ζ = 0: 0 (×3), 124, 124, 158, 168, 171, 172, 178, 188, 198, 220, 235, 253, 275, 280, 286, 297, 314, 360, 365, 369, 376, 380, 381, 390, 460, 463, 474, 478, 485, 514, 552, 558, 560, 587, 598, 609, 630, 642, 675; ζ = 1/4*: 67, 82, 122, 127, 147, 154, 155, 175, 187, 189, 193, 197, 201, 227, 248, 249, 285, 311, 320, 328, 333, 355, 365, 368, 386, 390, 410, 435, 454, 498, 502, 504, 517, 556, 558, 578, 583, 584, 602, 617, 634, 662; ζ = 1/2: 110 (×2), 130 (×2), 156 (×2), 181 (×2), 190 (×2), 209 (×2), 227 (×2), 260 (×2), 284 (×2), 317 (×2), 319 (×2), 378 (×2), 390 (×2), 426 (×2), 456 (×2), 548 (×2), 555 (×2), 573 (×2), 577 (×2), 602 (×2), 616 (×2).", "Along (0, 0, ζ), ζ = 0: 0 (×3), 123, 124, 158, 168, 169, 171, 178, 190, 198, 220, 235, 246, 275, 280, 297, 314, 360, 365, 366, 369, 372, 380, 381, 459, 460, 467, 475, 478, 485, 485, 514, 558, 560, 597, 598, 602, 609, 630, 642; ζ = 1/2*: 55, 58, 100, 117, 118, 166, 168, 169, 177, 179, 190, 201, 230, 235, 241, 269, 286, 298, 319, 353, 363, 364, 369, 371, 377, 377, 458, 464, 470, 476, 479, 488, 488, 508, 554, 556, 598, 599, 607, 615, 628, 639; ζ = 1: 92 (×2), 101 (×2), 166 (×2), 173 (×2), 182 (×2), 188 (×2), 236 (×2), 251 (×2), 294 (×2), 334 (×2), 366 (×2), 369 (×2), 370 (×2), 464 (×2), 473 (×2), 491 (×2), 494 (×2), 551 (×2), 599 (×2), 616 (×2), 631 (×2)."]}, "run_times": {"this_calculation": ["r²SCAN+U single point, 98 runs (spin-polarised): from 43 s (14 atoms, 6×6×6 k-mesh) to 7.8 min (28 atoms, 108 k-points) on 16 vCPUs, summing to 4.2 h.", "PBEsol+U single point, 4 runs (14 atoms, spin-polarised): from 23 s (32 k-points, light settings) to 72 s (4×4×4 k-mesh) on 4 vCPUs (Intel Xeon), summing to 2.8 min.", "PBEsol+U single point (14 atoms, 245 k-points, spin-polarised): 56 s on 16 vCPUs (Intel Xeon).", "PBEsol+U search for the lowest filling of the orbitals, 2 runs (14 atoms, 16 k-points, spin-polarised, light settings): 7 to 14 s each on 4 vCPUs (Intel Xeon).", "PBEsol+U relaxation (14 atoms, 4×4×4 k-mesh, spin-polarised, 5 steps): 97 s on 16 vCPUs (Intel Xeon).", "PBEsol+U single point with band energies, 3 runs (14 atoms, 245 k-points, spin-polarised): from 38 s (bands at 73 k-points) to 80 s (bands at 137 k-points) on 16 vCPUs (Intel Xeon), summing to 2.9 min.", "PBEsol+U DFPT permittivity and Born charges with their ground state (14 atoms, 144 k-points, 288-point k-mesh for the field's response in a reduced basis, spin-polarised): 6.2 min on 16 vCPUs (Intel Xeon).", "phonopy, phonon spectrum and thermal properties from given force constants (14 atoms): 4 s on 4 vCPUs (AMD EPYC).", "phonopy, phonon dispersion from given force constants (14 atoms): 2 s on 4 vCPUs (AMD EPYC).", "Together these used 71 vCPU-hours."]}}